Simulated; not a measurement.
{"film": "W", "face": "W(110)", "precursor": "WCl6", "co_reactants": ["H2"], "about": "A calculated cycle of thermal atomic layer deposition (ALD), in growth on one face of the film itself, so it says nothing of nucleation on another material. Its values are calculated, and use a measurement only where they say so. The precursor and the process may never have been tried, and volatility wasn't calculated. * marks an adsorbed species, (g) a gas and (s) a solid. Formulas show which atoms are joined, and no multiple bonds.", "caveat": "In rev-vdW-DF2's tests of this slab with Cl, CO and an adatom, a finer k-mesh than the energies' moved an energy of adsorption by up to 0.04 eV (2.1%), a wider cell (where the site was the same) by 0.010 eV (0.5%), and more held layers by 0.02 eV (0.8%), where the percentages are of those energies' mean size.", "series": ["Thermal ALD on W(110) with H2, in which the metal's precursor changes", "Thermal ALD on W(110) from WCl6, in which the co-reactant changes", "Thermal ALD from WCl6 and H2, in which the film or its face changes"], "conditions": "WCl6 at 10 Pa for 2 s, then H2 at 100 Pa for 10 s, each followed by 5 s in vacuum.", "method": {"slab": "The slab was cut from the crystal at rev-vdW-DF2's lattice (a = 3.172 Å), and is 6.7 Å thick, with its lowest 50% of atoms held.", "dft": "Plane-wave PAW DFT in our DFT code. Each adsorbed fragment and each step was calculated alone on a slab about 11 to 14 Å wide. Learned potentials proposed poses and paths, and rev-vdW-DF2 gave the structures and the adsorbates' harmonic vibrations. r²SCAN+rVV10, optB88-vdW and RPBE are single points on those. optB88-vdW is close kin to rev-vdW-DF2, so their agreement shows little. RPBE has no dispersion, and can leave a molecule unbound on those structures, which acts as a false barrier to its landing, so its kinetics means little for bulky precursors.", "network": "The steps were listed by rule: the loss of each ligand, the scissions of small fragments, chosen transfers of H and of ligands, and the ways to volatile products. A step outside that list may be faster. A metal complex or silane that any of our cycles doses is taken only in the pose in which it lands, even where a step makes it on the face. Some have a form that is lower by 0.2 to about 2 eV, so such a step can be far too slow.", "rates": "Harmonic transition-state theory, on the adsorbates' own modes less a saddle's lowest, with those under 50 cm⁻¹ raised to that, and ideal gases with their full entropy. There's no tunnelling, and equivalent paths count once. Diffusion and a molecule's landing in its adsorbed state are assumed to have no barrier. An atom joins or leaves a solid, with no barrier, as a bare adatom. On a flat face a lone one usually lies well above the solid, so the last ligand may leave more easily at a real step or island. A metal atom can also do so with one of the face's O, as at a kink, and in a further run with one halogen. Either can give etching, which may or may not be real. Where DFT's layers of a compound film's own elements, or of Al or Zn, gather into islands, atoms also pass straight between those and the solids, which can speed etching as well as growth, though a step's values are a lone adatom's. Other atoms first have to leave theirs.", "simulation": "Our own mean-field rate equations, with 15 sites a nm² and nothing fitted to measurements, ran from the clean face for up to 100 cycles. Residues can go on building up for thousands, so even a growth that isn't marked as still changing may later fall, or stop. By-products never return, one with a metal, Si or B but no C or H leaves no faster than its vapour pressure in that functional allows (where it isn't also a reactant, and the calculated solids and 100 Pa of O2 can make it up; RPBE's is often many powers of ten above the others', and can give false etching), and the face keeps its structure. In a cycle, residues stay on top and block the face, and a solid that their chemical potentials favour is only noted. The precursor was also run by itself, on the steps that all its cycles on this face share, and once more with its metal's carbides, nitrides, oxides and phosphides free to grow and one atomic layer of the film within reach. Any carbon of its own can also become graphite, with no barrier, in a third such run, and in no other. In those three its own O, and its N except on a nitride, are crowded as its other fragments are. No other solid has a surface of its own, so the model can miss the growth of an oxide that ends a real window. The cycles ended sooner only where they repeated exactly, or were very slow to integrate. Any others are marked as still changing if their deposit varied by over 5% plus 0.005 atoms a nm² in the last 30, unless they swing. A swing's mean can depend on the time steps. Bare foreign adatoms that are under 1e-20 a site name no solid, unless the face also holds islands of them, or bare carbon chains.", "crowding": "A fragment's binding weakens as in DFT's layers of it, or of one with the same two or more atoms other than H, and steeply beyond the densest, which a small cell can make too sharp for a large ligand. Any other, and NH3, is raised by the layer's spreading pressure times its van der Waals footprint, and if it's volatile by at most its binding. Any attraction in DFT's layers is left out, unless single atoms gather into islands. A gas with a calculated vapour pressure counts as volatile above 1e-4 Pa, a sharp switch that can itself start or stop the growth. Only this cycle's own layers lend their curves, so another cycle on this face may crowd the same fragment differently. A molecule that may lie on top of the layer takes almost no room, so one that evaporates slowly can pile up past a layer. A metal complex's saddle is raised as its reactants are, and any other by the mean of its two sides. There are no hydrogen bonds between unlike species, so NH3 and H2O are hindered too much. In 5678 of our rev-vdW-DF2 calculations of a fragment or a saddle in a layer of another, made after this rule was chosen, the mean rise was 0.52 eV, and 0.80 eV by this rule, whose mean error was 0.50 eV (77% of the rises' mean size). 40% of those layers were of O, CO, Cl or F, and 75% on pure metals. A full layer can jam, since a step's products need their whole size in it, which can give a false lack of growth. Growth can be very sensitive to those sizes: making one residue 7% smaller cut one cycle's a hundredfold, and giving fragments that differ only in H their own sizes, in place of one, moved some onsets by over 200 K, in several functionals alike. The model also assumes that H crowds only H, that bare metal atoms crowd only each other, that a co-reactant's own O, N, halogen, Si, B, Al or Zn species crowd only each other (but for O beside a halide or oxide precursor), and that all the rest crowd each other. In DFT's layers those groups do crowd each other. The assumption stands in for a real layer's defects and for reactions on top of it, so the groups' amounts can add up to more than a real face holds. One further run has a single group."}, "checks_against_measurements": ["This model missed our pass mark against published processes (70% of each outcome right, and temperatures within 50 K, better than guessing their median and 75% in order). So did an earlier version, whose cases guided its changes. It ran at its own doses, on flat faces, and is fitted to no case, but wasn't built blind to any. Growth counted, self-limited or not, at any temperature that the paper tried, unless one foreign solid stayed favoured. The figures are rev-vdW-DF2's. Its new cases are too few for a pass. Of 6 processes that grew the metal, it grew it in 3, but all of those are just old cases with one more dose. In 6 that grew an oxide or a nitride, it grew no metal, but nothing else either. For 7 precursors, its temperatures of decomposition were a mean 219 K from the published ones (42% of the absolute temperature; +162 K with its sign), or 120 K (23%; +40 K) if their carbon can become graphite, against 85 K for guessing their median. Many of the published ones are only upper bounds, and one is disputed. On the old cases, which are no test of the changes, it grew the metal in 19 of the 24 that did (RPBE in 4, and rev-vdW-DF2 in 2 if every adsorbate crowds every other), and wrongly in 3 of the 11 that didn't. It was off by 78 K (16%; +58 K) in 18 lowest reported temperatures of growth, against 47 K for guessing, and by 267 K (50%; +255 K) in 8 of decomposition, or 126 K (24%; +37 K) with graphite, against 86 K. Temperatures outside 50 to 650 °C count as those ends, and without graphite 9 of the 15 precursors didn't decompose below 650 °C. Most of the processes that grew the metal burn the ligands of Ru, Rh or Ir, and none confirms the model's growth from a chloride, or of a silicide or an aluminide.", "The model also missed our pass mark on published processes for Co, Cu, Ni, Pt, W and four nitrides, with no silicide or aluminide among them. They were listed beforehand, but the model was then changed after runs on closely related cycles, and a few weren't calculated. In rev-vdW-DF2 it grew the metal in 13 of 15 that did (7 if every adsorbate crowds every other, and 4 in RPBE), though two of those were only a Cu precursor's own decomposition. The count stayed at 13 until more of nitrogen's steps were added, which made it 14, but that came after these results had been seen, so the gain is no test. It grew the metal in just 2 of 12 more that had been set aside as poorer tests. It grew a conducting nitride in 2 of 10 that did, and only from 450 °C. Of 28 that gave an oxide, another nitride or nothing, it wrongly grew the conductor in 11 (4 with that crowding), and nothing in 14. With O₂ or O₃ as the only co-reactant, all 12 processes of Co, Cu, Ni and W really gave oxides, but it gave the metal in 7. It was off by a mean 122 K (23% of the absolute temperature; +89 K with its sign) in 11 lowest reported temperatures of growth, most of all on the nitrides, against 79 K for guessing their median. In 11 temperatures of decomposition, many only bounds and none on Cu or Ni, it was off by 264 K (51%; +264 K), or 135 K (26%; +84 K) with graphite, against 66 K. Those figures count as 650 °C the 2 that didn't grow below that, and the 7 that didn't decompose (1 with graphite).", "Against the tabulated enthalpies of 26 whole reactions of 12 precursors (halides, carbonyls and RuO₄), for each molecule of precursor, the mean absolute error was 1.57 eV (47% of the mean size) in rev-vdW-DF2, 1.59 (47%) in r²SCAN+rVV10, 1.94 (57%) in optB88-vdW and 1.76 (52%) in RPBE. Every one was too far uphill in every method, so the methods' spread doesn't show this error. VASP repeated three of them in all but RPBE, and was a further 0.05 to 0.36 eV uphill (2% to 13% of the error). In rev-vdW-DF2, 93 differences between them of over 0.3 eV (5.1 on average) were 15% off, and 95% had the right sign. So rev-vdW-DF2 missed our pass mark (0.5 eV and 15%). For 3 that burn two precursors' ligands, the mean absolute error was 5.53 eV (8.9% of the mean size) in rev-vdW-DF2, 4.46 (7.1%) in r²SCAN+rVV10, 5.67 (9.1%) in optB88-vdW and 4.88 (7.8%) in RPBE. So rev-vdW-DF2 missed our pass mark (the same).", "Against 15 barriers of small molecules on Ru, Rh, Ir and NiAl, derived from measurements (three are those of functionals that match molecular beams, one of them RPBE), the mean absolute error was 0.41 eV (46% of the mean size) in rev-vdW-DF2, 0.50 (55%) in r²SCAN+rVV10, 0.35 (39%) in optB88-vdW and 0.16 (18%) in RPBE. On average rev-vdW-DF2 put the 7 from the gas 0.56 eV (77%) too low, the 5 splittings on the surface 0.29 eV (31%) too low and the 3 recombinations 0.28 eV (22%) too high. In rev-vdW-DF2, 29 differences between them of over 0.2 eV (0.87 on average) were 58% off, and 86% had the right sign. So rev-vdW-DF2 missed our pass mark (0.2 eV and 25%, with differences under 50% off and 85% right in sign). RPBE met it. Trends between faces are barely tested. No measured case had a halogen, a precursor or a large ligand, or was on Mo or a silicide.", "Against 9 binding energies of H, O and small molecules on Ru, Rh and Ir, derived from measurements, the mean absolute error was 0.33 eV (29% of the mean size) in rev-vdW-DF2, 0.49 (43%) in r²SCAN+rVV10, 0.33 (29%) in optB88-vdW and 0.29 (25%) in RPBE. In rev-vdW-DF2, all of them were too strong. RPBE's error is mostly that of NH₃ and two alkanes, which it binds too weakly or not at all. In rev-vdW-DF2, 7 differences between them of over 0.2 eV (0.61 on average) were 25% off, and 100% had the right sign. So rev-vdW-DF2 missed our pass mark (0.2 eV and 25%, with differences under 50% off and 85% right in sign). Trends between faces are barely tested. No measured case had a halogen, a precursor or a large ligand, or was on Mo or a compound."], "this_network": {"fragments": 12, "steps": {"with a saddle": 8, "with an estimated top": 3, "dropped, since a fragment of theirs falls apart by itself": 1, "left out for want of a value": 1}, "layers": 2, "left_out": ["H2* + Cl* → HCl* + H*"]}, "how_steps_are_given": "Each functional's list is the reaction energy and the barrier (electronic, in eV), and log10 of the rate constant per second at 200, 300 and 400 °C. All are for the bare face, and count from reactants that lie apart, so crowding changes them. A rate is the constant times each reactant's coverage, and a landing's is for one site at its dose's pressure. The bonds and the prefactor are rev-vdW-DF2's, and the prefactor goes with the electronic barrier at 300 °C. The lists of fastest steps rank only scissions, chosen transfers and desorption, and not additions or most other reverse steps, which may be faster.", "cycle": {"simulation": "rev-vdW-DF2's at 400 °C", "outcome": "self-limited growth", "its last cycle's balance for each W atom, to two figures, without traces but with side reactions, which an endless supply of gas can make huge": "24 WCl6(g) + 3.9 H2(g) → W(s) + 22 WCl5(g) + 0.27 WCl4(g) + 11 Cl2(g) + 7.8 HCl(g)", "doubt": "For its gases to leave at 400 °C, the model's crowding has to weaken their binding: WCl5's by at least 3.1 eV, Cl2's by at least 3.4 eV and WCl4's by at least 2.8 eV. On a real face they may stay, or react in another way.", "route": "One closed route along that cycle's net flows, for one unit of W. Others run beside it, so its net reaction needn't be the balance.", "net": {"reaction": "WCl6(g) + 3 H2(g) → W(s) + 6 HCl(g)", "electronic energy, and free energy at 200, 300 and 400 °C with each gas at 1 bar, in eV": {"rev-vdW-DF2": [1.27, -0.3, -0.63, -0.95], "r²SCAN+rVV10": [1.15, -0.43, -0.75, -1.07], "optB88-vdW": [1.68, 0.11, -0.22, -0.54], "RPBE": [0.75, -0.82, -1.15, -1.47]}, "agreement": "The functionals agree on the sign at 300 °C, where they differ by up to 0.93 eV, or 135% of its mean size.", "by_other_methods": {"about": "Enthalpy at 298 K, partly from measurement. The gases and the solid's free atoms are in each method, in Gaussians, with rev-vdW-DF2's vibrations. The atoms condense by their elements' measured enthalpies of sublimation (CRC Handbook, 2000), and a compound forms from its elements in rev-vdW-DF2. It has no spin–orbit coupling, whose lowering of a heavy atom would put deposition further downhill. No rate or simulation uses it. Against the tabulated enthalpies of 12 reductions of gaseous halides and oxides by H₂, the mean absolute error was 0.46 eV (20% of the mean size) in ωB97M-V, 0.55 (23%) in ωB97M(2) and 0.35 (15%) in CCSD(T). So ωB97M-V missed our pass mark (0.5 eV and 15%). On the 26 reactions by which the slabs' methods were checked, the mean absolute error was 0.72 eV (21% of the mean size) in ωB97M-V, 0.85 (25%) in ωB97M(2) and 0.32 (9.4%) in CCSD(T). On the 3 that burn ligands, the mean absolute error was 1.68 eV (2.7% of the mean size) in ωB97M-V, 1.68 (2.7%) in ωB97M(2) and 0.32 (2.1%) in CCSD(T) (on the 1 that gave a value). No scored case had Rh or Ir.", "enthalpy_at_25_°C_eV": {"CCSD(T)": -0.17, "ωB97M-V": -0.52, "ωB97M(2)": 0.25}}}, "doses": [{"dose": "WCl6", "sum": "WCl6(g) → W(s) + 6 Cl*", "steps": [{"step": "WCl6(g) → WCl6*", "rev-vdW-DF2": [-3.15, 0.0, 3.6, 3.6, 3.5], "r²SCAN+rVV10": [-3.8, 0.0, 3.6, 3.6, 3.5], "optB88-vdW": [-3.18, 0.0, 3.6, 3.6, 3.5], "RPBE": [-1.64, 0.0, 3.6, 3.6, 3.5]}, {"step": "WCl6* → WCl4* + 2 Cl*, with no saddle by assumption", "note": "Many starts of WCl6* fell apart as they relaxed on the learned potential PET-MAD, so the simulation lets it split and rejoin with no saddle, beside any path that has one. DFT didn't test that.", "reaction_energy_eV": {"rev-vdW-DF2": -4.83, "r²SCAN+rVV10": -5.08, "optB88-vdW": -4.57, "RPBE": -3.95}}, {"step": "WCl4* → WCl3* + Cl*", "note": "In DFT further bonds parted beyond its top.", "rev-vdW-DF2": [-0.52, 0.02, 12.6, 12.6, 12.6], "r²SCAN+rVV10": [-0.58, 0.0, 12.8, 12.8, 12.8], "optB88-vdW": [-0.53, 0.03, 12.5, 12.5, 12.6], "RPBE": [-0.84, 0.07, 12.1, 12.2, 12.3], "bonds_at_the_saddle": "W–Cl 2.79 Å", "log10_prefactor": 12.8}, {"step": "WCl3* → WCl2* + Cl*", "rev-vdW-DF2": [-0.89, 0.41, 8.5, 9.3, 9.8], "r²SCAN+rVV10": [-1.0, 0.43, 8.3, 9.1, 9.6], "optB88-vdW": [-0.84, 0.41, 8.5, 9.3, 9.8], "RPBE": [-0.68, 0.56, 6.9, 7.9, 8.6], "bonds_at_the_saddle": "W–Cl 2.46 Å", "log10_prefactor": 12.8}, {"step": "WCl2* → WCl* + Cl*", "rev-vdW-DF2": [0.08, 0.74, 5.3, 6.7, 7.7], "r²SCAN+rVV10": [-0.05, 0.8, 4.7, 6.2, 7.3], "optB88-vdW": [0.09, 0.75, 5.3, 6.7, 7.7], "RPBE": [-0.1, 0.79, 4.8, 6.3, 7.3], "bonds_at_the_saddle": "W–Cl 3.09 Å", "log10_prefactor": 13.2}, {"step": "WCl* → W* + Cl*", "rev-vdW-DF2": [-0.03, 0.47, 7.5, 8.4, 9.0], "r²SCAN+rVV10": [-0.03, 0.55, 6.6, 7.6, 8.3], "optB88-vdW": [0.03, 0.49, 7.3, 8.2, 8.8], "RPBE": [0.32, 0.77, 4.3, 5.7, 6.7], "bonds_at_the_saddle": "W–Cl 2.92 Å", "log10_prefactor": 12.5}, {"step": "W* → W(s)", "reaction_energy_eV": {"rev-vdW-DF2": -1.3, "r²SCAN+rVV10": -1.36, "optB88-vdW": -1.22, "RPBE": -1.2}}]}, {"dose": "H2", "sum": "3 H2(g) + 6 Cl* → 6 HCl(g)", "steps": [{"step": "H2(g) → H2*", "times": "3", "rev-vdW-DF2": [-0.43, 0.0, 5.8, 5.7, 5.7], "r²SCAN+rVV10": [-0.58, 0.0, 5.8, 5.7, 5.7], "optB88-vdW": [-0.37, 0.0, 5.8, 5.7, 5.7], "RPBE": [-0.25, 0.0, 5.8, 5.7, 5.7]}, {"step": "H2* → 2 H*", "times": "3", "rev-vdW-DF2": [-1.03, 0.04, 13.0, 13.1, 13.0], "r²SCAN+rVV10": [-1.21, 0.02, 13.0, 13.1, 13.1], "optB88-vdW": [-1.0, 0.06, 12.9, 12.9, 12.9], "RPBE": [-1.01, 0.05, 13.0, 13.0, 13.0], "bonds_at_the_saddle": "H–H 1.05 Å", "log10_prefactor": 13.4}, {"step": "Cl* + H* → HCl*", "times": "6", "rev-vdW-DF2": [2.37, 2.38, -10.8, -6.2, -2.9], "r²SCAN+rVV10": [2.64, 2.66, -13.6, -8.5, -4.9], "optB88-vdW": [2.32, 2.33, -10.2, -5.7, -2.5], "RPBE": [2.18, 2.19, -8.7, -4.5, -1.5], "bonds_at_the_saddle": "Cl–H 1.32 Å", "log10_prefactor": 14.8}, {"step": "HCl* → HCl(g)", "times": "6", "rev-vdW-DF2": [0.34, 0.34, 10.9, 11.4, 11.7], "r²SCAN+rVV10": [0.43, 0.43, 10.0, 10.6, 11.1], "optB88-vdW": [0.35, 0.35, 10.8, 11.3, 11.6], "RPBE": [-0.07, 0.0, 13.0, 13.1, 13.1], "log10_prefactor": 14.4}]}]}, "competing_reactions": {"fastest_steps_of_each_reactant_and_ligand": {"WCl6*": [{"step": "WCl6* → WCl4* + 2 Cl*, with no saddle by assumption", "values": "as above"}, {"step": "WCl6* → WCl5* + Cl*", "rev-vdW-DF2": [-3.97, 0.14, 11.3, 11.6, 11.7], "r²SCAN+rVV10": [-4.12, 0.13, 11.4, 11.7, 11.8], "optB88-vdW": [-3.73, 0.11, 11.7, 11.9, 12.0], "RPBE": [-3.22, 0.0, 13.0, 13.1, 13.0], "bonds_at_the_saddle": "W–Cl 3.34 Å", "log10_prefactor": 12.8}, {"step": "WCl6* + H* → WCl5* + HCl*", "note": "Its top isn't a converged saddle, but is held where a learned potential's was. In DFT further bonds parted beyond its top.", "rev-vdW-DF2": [-1.59, 7.3, 8.2, 8.9], "r²SCAN+rVV10": [-1.48, 0.39, 8.5, 9.2, 9.8], "optB88-vdW": [-1.42, 0.52, 7.1, 8.1, 8.8], "RPBE": [-1.04, 0.42, 8.2, 9.0, 9.6], "log10_prefactor": 12.7}, {"step": "WCl6* → WCl6(g)", "rev-vdW-DF2": [3.15, 3.15, -17.0, -11.4, -7.4], "r²SCAN+rVV10": [3.8, 3.8, -24.0, -17.1, -12.3], "optB88-vdW": [3.18, 3.18, -17.4, -11.7, -7.7], "RPBE": [1.64, 1.64, -1.0, 1.9, 3.8], "log10_prefactor": 16.3}], "H2*": [{"step": "H2* → 2 H*", "values": "as above"}, {"step": "H2* → H2(g)", "rev-vdW-DF2": [0.43, 0.43, 10.3, 11.0, 11.5], "r²SCAN+rVV10": [0.58, 0.58, 8.8, 9.7, 10.4], "optB88-vdW": [0.37, 0.37, 11.0, 11.5, 11.9], "RPBE": [0.25, 0.25, 12.2, 12.6, 12.8], "log10_prefactor": 14.8}]}, "the_precursor_alone": {"about": "One dose and purge of the precursor on the clean face at 400 °C, in rev-vdW-DF2's simulation.", "gases_given_off_less_taken_up_per_nm2": {"WCl6(g)": -16, "WCl5(g)": 14, "Cl2(g)": 6.8, "WCl4(g)": 0.17}, "left_on_each_nm2": {"Cl*": 10}, "doubt": "For its gases to leave at 400 °C, the model's crowding has to weaken their binding: WCl5's by at least 3.1 eV and Cl2's by at least 3.4 eV. On a real face they may stay, or react in another way.", "one_of_its_routes": "WCl6(g) → WCl5(g) + 1/2 Cl2(g)", "steps": [{"step": "WCl6(g) → WCl6*", "values": "as above"}, {"step": "WCl6* → WCl5* + Cl*", "values": "as above"}, {"step": "WCl5* → WCl5(g)", "rev-vdW-DF2": [5.7, 5.7, -41.7, -31.3, -24.0], "r²SCAN+rVV10": [6.14, 6.14, -46.4, -35.2, -27.3], "optB88-vdW": [5.54, 5.54, -40.0, -29.9, -22.8], "RPBE": [3.6, 3.6, -19.3, -12.8, -8.3], "log10_prefactor": 18.8}, {"step": "2 Cl* → Cl2(g)", "times": "1/2", "note": "No minimum was found for Cl2*, whose pieces stand for it.", "rev-vdW-DF2": [5.7, 5.7, -43.9, -33.5, -26.2], "r²SCAN+rVV10": [6.27, 6.27, -50.1, -38.6, -30.5], "optB88-vdW": [5.64, 5.64, -43.4, -33.0, -25.8], "RPBE": [4.76, 4.76, -34.0, -25.3, -19.2], "log10_prefactor": 16.6}]}, "by_thermodynamics": {"about": "Each reactant's most favourable overall reaction by itself or with the film, whatever its rate, among the calculated solids and this network's gases, by rev-vdW-DF2's free energy at 300 °C.", "WCl6": {"reaction": "W(s) + WCl6(g) → 2 WCl3(s)", "electronic energy, and free energy at 200, 300 and 400 °C with each gas at 1 bar, in eV": {"rev-vdW-DF2": [-1.17, -0.21, -0.03, 0.16], "r²SCAN+rVV10": [-1.44, -0.48, -0.29, -0.11], "optB88-vdW": [-1.47, -0.32, -0.14], "RPBE": [0.65, 1.61, 1.8, 1.98]}}, "H2": "none"}, "decomposition_in_the_gas": {"method": "Single points in Gaussian bases in our DFT code, on PBE0-D3(BJ) structures, for the single steps that a search with the learned potential OrbMol-v2 found likeliest. Saddles have transition-state theory's rates, and bonds that break without one a ceiling, from rejoining at every collision. The rates are for 10 Pa of the vapour in 100 Pa of N2, and are forward ones alone, so less is lost where the products rejoin. Surfaces, chains and routes of several steps aren't counted, and can be far faster. Against 5 measured rates of silanes' and aluminium alkyls' eliminations at high pressure, the rates were off by a mean factor of 18.1 in ωB97M-V, 19.8 in PBE0-D3(BJ) and 86.0 in r²SCAN-D4. As free-energy barriers, in ωB97M-V, 8 differences between them of over 0.2 eV (0.68 on average) were 29% off, and 100% had the right sign. So ωB97M-V missed our pass mark (tenfold, with differences under 50% off and 85% right in sign). No transition metal's rate was checked, nor the slowing at low pressure. These rates aren't in the simulation.", "WCl6": {"fastest_at_400_°C": "WCl6 → WCl5 + Cl", "log10 of a ceiling on the calculated channels' forward rate per second at 200, 300 and 400 °C": {"ωB97M-V": [-2.4, 0.5, 2.3], "PBE0-D3(BJ)": [-5.5, -1.7, 0.7], "r²SCAN-D4": [-8.5, -4.0, -1.0], "ωB97M(2)": [-4.7, -1.1, 1.1], "CCSD(T)": [-3.7, -0.4, 1.6]}}, "H2": {"fastest_at_400_°C": "H2 → 2 H", "log10 of a ceiling on the calculated channels' forward rate per second at 200, 300 and 400 °C": {"ωB97M-V": [-39.8, -31.6, -25.8], "PBE0-D3(BJ)": [-38.0, -30.1, -24.5], "r²SCAN-D4": [-39.4, -31.3, -25.6], "ωB97M(2)": [-39.8, -31.6, -25.8], "CCSD(T)": [-40.2, -31.9, -26.1]}}}}, "simulated_growth": {"about": "Simulated every 25 °C. Growth is the metal's atoms a nm² in the last cycle, and counts from 0.15. It's unlimited, as in chemical vapour deposition, if it's over 30 or if a dose of the precursor by itself still deposits over a quarter as much after 200 to 1,900 s of it, on the shared steps, which lack any traps or routes that this cycle's add. That deposit may then still be changing, by tenfold or more. What one reactant deposits otherwise is named at about that share, and etching is a net loss of the metal. Such rates assume an endless supply of gas. Self-limited growth needn't be saturated, since the cycle may clear the residues that stop a reactant by itself. A window is where growth is self-limited, the metal's share of the deposit is within 9 at.% of the film's, the precursor doesn't go on depositing with its residues, and no foreign solid is named. One is named only if it's favoured at the end of every dose (in unlimited growth, of the precursor's), among the elements and the incomplete set of compounds, nearly all binary, that were calculated. The face also has to hold over one atom a nm² of each of its foreign elements, even if only in whole ligands, so a solid may be favoured within a window too. Of several, the one that gains most for each of its atoms is named, though another may be more stable. All four functionals put every checked deposition from a halide, a carbonyl or RuO4 too far uphill, by about half of its enthalpy's mean size, so a lack of growth, or etching, may be false even where they agree.", "doubt": "Its outcome depends on steps whose tops weren't found. WCl5 leaves as fast as its vapour pressure in the model allows at 50 °C in optB88-vdW. That rate is an upper bound, and the pressure can be several powers of ten off, so any etching, onset or end of growth there is unsure.", "rev-vdW-DF2": {"outcomes": {"50 to 125 °C": "no growth of W, with solid WCl4 favoured", "150 to 350 °C": "no growth of W", "375 to 650 °C": "self-limited growth"}, "°C": [100, 150, 200, 250, 300, 350, 400], "W in a cycle": [0, 0, 0, 0, 0, 0.093, 0.65], "W from the precursor alone": [0, 0, 0, 0, 0, 0, 0], "at_350_°C_where_the_cycles_give_no_growth": {"left_on_each_nm2": {"Cl*": 8.4}, "most_limiting_step": "Cl* + H* → HCl*, in the dose and purge of H2. Its barrier on the bare face is 2.38 eV. Made ten times faster both ways, it raises the growth a few cycles later from 0.093 to 0.47, the most of 8 tried that pile up no residue. Over the last 20 of 200 more cycles the mean growth is 0.47 with that haste, and 0.093 without."}}, "r²SCAN+rVV10": {"outcomes": {"50 to 100 °C": "no growth of W, with solid WCl4 favoured", "125 to 150 °C": "no growth of W, with solid WCl3 favoured", "175 °C": "no growth of W, with solid WCl2 favoured", "200 to 400 °C": "no growth of W", "425 to 650 °C": "self-limited growth"}, "°C": [100, 150, 200, 250, 300, 350, 400], "W in a cycle": [0, 0, 0, 0, 0, 0, 0.12], "W from the precursor alone": [0, 0, 0, 0, 0, 0, 0], "at_400_°C_where_the_cycles_give_no_growth": {"left_on_each_nm2": {"Cl*": 8.6}, "most_limiting_step": "Cl* + H* → HCl*, in the dose and purge of H2. Its barrier on the bare face is 2.66 eV. Made ten times faster both ways, it raises the growth a few cycles later from 0.12 to 0.43, the most of 10 tried that pile up no residue. Over the last 20 of 200 more cycles the mean growth is 0.43 with that haste, and 0.12 without."}}, "optB88-vdW": {"outcomes": {"50 to 125 °C": "no growth of W, with solid WCl4 favoured", "150 to 350 °C": "no growth of W", "375 to 625 °C": "self-limited growth", "650 °C": "etching"}, "°C": [100, 150, 200, 250, 300, 350, 400], "W in a cycle": [0, 0, 0, 0, 0, 0.05, 0.62], "W from the precursor alone": [0, 0, 0, 0, 0, 0, 0], "at_350_°C_where_the_cycles_give_no_growth": {"left_on_each_nm2": {"Cl*": 8.5}, "most_limiting_step": "Cl* + H* → HCl*, in the dose and purge of H2. Its barrier on the bare face is 2.33 eV. Made ten times faster both ways, it raises the growth a few cycles later from 0.05 to 0.4, the most of 9 tried that pile up no residue. Over the last 20 of 200 more cycles the mean growth is 0.4 with that haste, and 0.05 without."}}, "RPBE": {"outcomes": {"50 to 100 °C": "no growth of W, with solid WCl2 favoured", "125 to 275 °C": "no growth of W", "300 to 400 °C": "self-limited growth", "425 °C": "no growth of W", "450 to 650 °C": "etching"}, "°C": [100, 150, 200, 250, 300, 350, 400], "W in a cycle": [0, 0, 0, 0, 0.33, 0.61, 0.36], "W from the precursor alone": [0, 0, 0, 0, 0, -0.012, -0.24], "at_275_°C_where_the_cycles_give_no_growth": {"left_on_each_nm2": {"Cl*": 6.5}, "most_limiting_step": "WCl* → W* + Cl*, in the dose and purge of WCl6. Its barrier on the bare face is 0.77 eV. Made ten times faster both ways, it raises the growth a few cycles later from 0.076 to 0.26, the most of 9 tried that pile up no residue. Over the last 20 of 200 more cycles the mean growth is 0.26 with that haste, and 0.076 without. It makes a bare adatom, which real growth may not need."}}, "rev-vdW-DF2, if every adsorbate crowds every other": {"50 to 175 °C": "no growth of W, with solid WCl4 favoured", "200 °C": "no growth of W, with solid WCl3 favoured", "225 to 375 °C": "no growth of W", "400 to 650 °C": "self-limited growth"}, "rev-vdW-DF2, if a metal atom can join or leave the film with one halogen, as at a kink": {"50 to 125 °C": "no growth of W, with solid WCl4 favoured", "150 to 325 °C": "no growth of W", "350 to 600 °C": "self-limited growth", "625 to 650 °C": "etching"}}, "one_simulated_cycle": {"about": "Cycle 3 of rev-vdW-DF2's simulation at 400 °C, on each nm². Only the largest amounts are given.", "doses": [{"dose": "WCl6", "gases_given_off_less_taken_up": {"WCl6(g)": -15, "WCl5(g)": 14, "Cl2(g)": 6.8, "WCl4(g)": 0.17}, "left_after_its_purge": {"Cl*": 10}}, {"dose": "H2", "gases_given_off_less_taken_up": {"HCl(g)": 5.1, "H2(g)": -2.5}, "left_after_its_purge": {"Cl*": 5.5}}]}, "simulated_window_up_to_400_°C": {"rev-vdW-DF2": "375 to 400 °C", "r²SCAN+rVV10": "none", "optB88-vdW": "375 to 400 °C", "RPBE": "300 to 400 °C", "agreement": "The functionals disagree on whether there is one.", "rev-vdW-DF2, if every adsorbate crowds every other": "400 °C", "rev-vdW-DF2, if the steps whose tops weren't found have no barrier": "300 to 400 °C", "rev-vdW-DF2, if a metal atom can join or leave the film with one halogen, as at a kink": "350 to 400 °C", "caveat": "Within rev-vdW-DF2's window, a long dose of the precursor by itself favours solid WCl3. It might go on decomposing on that solid, which the model can't show, so a real window may end far lower.", "solids_within_a_cycle": "At 400 °C rev-vdW-DF2 favours solid WCl3 after WCl6, by 0.11 eV an atom. The model keeps such atoms on top, for another dose to remove, so a real film may be less pure, or that solid."}}